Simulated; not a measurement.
{"formula": "Cs2USe2Br2", "space_group": "I4/mmm", "property": "band gap", "method": {"name": "HSE06, without phonons or spin–orbit coupling", "program": "dft", "known_error": "We have no test on such magnets, and in our tests on four magnetic dioxides of actinides HSE06 missed the measured gap by 0.3 eV on average."}, "notes": ["Whether the gap is direct is judged in the zone of the magnetic cell, which is twice as large as the crystal's primitive cell and folds its bands.", "Spin–orbit coupling, which is left out, splits a partly filled f shell, and may change this gap markedly.", "The remaining notes are on the crystal's structure and ground state.", "A partly filled 5f shell has several states in r²SCAN, and a calculation can end in one that is up to 0.1 eV per atom above the lowest, with another gap and another ranking of the magnetic orders.", "The ground state's moments on uranium are the spins alone, without the orbital moments that spin–orbit coupling brings. The real moments on uranium, and their order, may be quite different, or they may vanish.", "r²SCAN puts the filled 5f levels of uranium too high and the empty ones too low, so the real gap may be much wider than r²SCAN's.", "r²SCAN+rVV10 can choose the wrong magnetic order, or give one to a crystal that really has none."], "structure": {"cell": {"a": 5.521, "c": 18.115}, "sites": [["Cs", "4e", 0, 0, 0.3605], ["U", "2a", 0, 0, 0], ["Se", "4c", 0, 0.5, 0], ["Br", "4e", 0, 0, 0.1612]], "relaxed_in": "r²SCAN+rVV10", "starting_structure": "a calculated one from the Alexandria database"}, "values": {"band_gap_eV": 1.98, "gap_type": "indirect", "least_direct_gap_eV": 2.05, "band_gap_with_spin_orbit_eV": null}, "ground_state": {"method": "r²SCAN+rVV10", "program": "dft", "energy_above_hull_meV_per_atom": 48, "band_gap_eV": 0.86, "band_gap_with_spin_orbit_eV": 0.78, "magnetic_order": "antiferromagnetic"}, "notes_on_the_results": {"notes": ["HSE06 with spin–orbit coupling isn't set up here for magnets. The change that the coupling makes in r²SCAN+rVV10 would leave a gap of 1.90 eV, but what it does to this partly filled shell there needn't hold in HSE06."]}, "run_times": {"this_property": ["HSE06 single point with band energies (14 atoms, 3×3×3 k-mesh, bands at 9 k-points, spin-polarised): 14 min on 16 vCPUs (Intel Xeon).", "HSE06 single point with band energies (14 atoms, 3×3×3 k-mesh, bands at 9 k-points, spin-polarised): 5.0 min on 32 vCPUs (Intel Xeon).", "PBEsol+U single point, 2 runs (14 atoms, 6 k-points, spin-polarised): 14 to 16 s each on 4 vCPUs (Intel Xeon).", "PBEsol+U search for the lowest filling of the orbitals (14 atoms, 6 k-points, spin-polarised, light settings): 3.6 min on 4 vCPUs (Intel Xeon).", "Together these used 6.7 vCPU-hours."]}}